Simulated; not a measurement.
{"film": "amorphous La₂Si₂O₇", "guest": "Zn", "charge": "+2", "method": "Plane-wave PAW DFT in our DFT code, at Γ, in fixed periodic cells with one added atom of the guest. Many starts were proposed by a learned potential, and r²SCAN found every structure here, with a cutoff of 330 eV, coarse grids and a held total spin. Energies are single points at those structures, with a free spin and the program's search for lower electronic states, in r²SCAN, r²SCAN+rVV10 and PBEsol at 570 eV, and in HSE06 and DD-PBE0 at 510 eV. (The cutoffs are smooth, and the program's warnings quote their upper ends, 10% higher.) Another method may prefer another site, spin or path than r²SCAN's. DD-PBE0 is PBE0 with 1/ε∞ of exact exchange, here 0.31. A full shell with a wide gap was tested for a magnetic state only in r²SCAN. There is no spin–orbit coupling, and no thermal or zero-point term. A cell's highest filled and lowest empty Kohn–Sham levels are given where they lie at the guest, shifted for its images, which can put them outside the gap.", "cells": "The film is modelled by 6 periodic cells, with no surface, which were chosen from 8 for a low energy, a wide gap and few dangling bonds. First the learned potential PET-MAD-S 1.6 quenched them from the melt at a median rate of about 70 K/ps, with springs to keep hot anions from pairing. r²SCAN, in an earlier build of our DFT code, then aged each by keeping whichever of over 100 local disturbances lowered it, and r²SCAN+rVV10 relaxed it to zero stress. This record uses 2 of them.", "check_against_measurements": "This film and charge haven't been checked. In the method's main check, which it missed, singly charged ions' barriers in SiO₂ and As₂Se₃ were about a quarter too low. Six looser comparisons were from 56% too low to 31% too high, and four disputed or doubtful measurements were missed by factors of 2 to 9.", "known_errors": "Cells' barriers scatter by a median 21% of their mean. A missed chain leaves a barrier too high, and a missed site too low. Searched twice as hard from another seed, 11 barriers under 2.8 eV moved by a mean of 7% (37% at worst). Higher ones are usually too high: 11 moved by a mean of 12% (39% at worst), mostly downwards. The RPA, at r²SCAN's structures, differed from 113 full shells' barriers by a mean of 4%, and VASP's r²SCAN from 14 barriers by 1%. In cells four times as large, 9 barriers at charge +1 moved by a mean of 1.4%, and 3 other saddles weren't found again. Real films have rarer and deeper traps, and other defects, than a few small cells do.", "film_alone": {"atoms_in_a_cell": {"La": 20, "O": 70, "Si": 20}, "density_g_per_cm3": 4.71, "r²SCAN_permittivity_at_Γ_as_a_median_of_three_cells": {"static": 13.55, "optical": 3.24}, "gap_at_Γ_eV": {"r²SCAN": 4.78, "r²SCAN+rVV10": 4.72, "PBEsol": 4.19, "HSE06": 6.01, "DD-PBE0": 7.32}}, "definitions": "A cell's barrier is the highest top on the lowest chain of hops found that takes the guest from its lowest site to a site at least 10 Å away, and counts from the lowest site. The search, in r²SCAN, pulled the guest from the low sites in many directions, ran elastic bands between some of them, converged the saddles that mattered, and relaxed to both sides of each. The other methods were run only at the first site and r²SCAN's one or two highest tops, so they can miss their own highest. It's that atom's own barrier, with no field and no other defect. The charge is the whole cell's, and the barrier has no correction for its images. The film's strain energy is that of its atoms as they stand, with the guest taken away, over the untouched film. Its lasting change compares the last site with the first, each emptied and relaxed. Two of the film's atoms count as bonded up to 0.33 Å over their covalent radii's sum, unless both are Si, Ge, B or P and they share two or more N, O or C neighbours. A bond is listed as broken or made only if their distance also changes by over 0.5 Å, and a metal's contacts with metals, Si or Ge aren't listed.", "this_charge's_mean_energy_over_the_stablest_at_mid-gap_eV": {"r²SCAN": 0.0, "HSE06": 0.0}, "mean_barrier_eV": {"r²SCAN": 2.64, "r²SCAN+rVV10": 2.64, "PBEsol": 2.43, "HSE06": 2.64, "DD-PBE0": 2.68}, "methods_spread_percent_of_r²SCAN's": 9, "methods_agree_on_the_cells'_order": true, "rates": {"about": "log₁₀ of the rate a second of such a move, from each method's mean barrier, with an assumed prefactor of 10¹³ a second, no field, and the film and the charge unchanged. An error of 0.2 eV is 1.5 powers of ten at 400 °C.", "100 °C": {"r²SCAN": -22.7, "r²SCAN+rVV10": -22.7, "PBEsol": -19.8, "HSE06": -22.7, "DD-PBE0": -23.2, "r²SCAN's_slowest_and_fastest_cells": [-23.8, -21.6]}, "400 °C": {"r²SCAN": -6.8, "r²SCAN+rVV10": -6.8, "PBEsol": -5.2, "HSE06": -6.8, "DD-PBE0": -7.1, "r²SCAN's_slowest_and_fastest_cells": [-7.4, -6.2]}}, "by_cell": {"cell 1": {"search": "371 pulls and 11 bands met 168 sites and 35 converged saddles, in 16,391 force calls, of which the last 3,901 gained little or nothing. It had gone on from a lower site that was found after it first ended.", "barrier_eV": {"r²SCAN": 2.56, "r²SCAN+rVV10": 2.56, "PBEsol": 2.34, "HSE06": 2.58, "DD-PBE0": 2.63}, "r²SCAN": {"lowest_site": {"film's_bonds_changed": {"broken": {"La–O": 26}, "made": {"La–O": 25}}, "neighbours_Å": "O 2.00, O 2.03, O 2.14, O 2.23, O 2.26, O 2.37", "guest's_Bader_charge_e": 1.38, "cell's_moment_μB": 0, "film's_strain_energy_eV": 2.59, "atoms_within_3.6_Å_of_the_guest_xyz": "O 1.60 0.17 1.18; O 0.37 -0.26 -1.98; O -1.43 1.44 -0.69; O 0.30 -2.17 0.37; O -1.31 -0.01 1.85; O -1.86 -1.26 -0.73; Si -1.26 -2.59 -0.07; O 2.29 1.99 -0.85; La 1.35 2.47 1.64; Si 1.66 -0.19 -2.93; La -1.79 0.17 -2.91; Si -2.00 2.77 0.00; Si 1.71 -2.97 0.02; La -3.36 0.02 0.75; Si -0.86 0.01 3.41"}, "highest_top": {"distance_from_the_lowest_site_Å": 2.6, "film's_bonds_changed_since_then": {"broken": {"La–O": 4}, "made": {"La–O": 4}}, "neighbours_Å": "O 1.96, O 1.99, O 2.04, O 2.06, O 2.42", "guest's_Bader_charge_e": 1.34, "cell's_moment_μB": 0, "film's_strain_energy_eV": 2.82, "atoms_within_3.6_Å_of_the_guest_xyz": "O 0.42 0.41 1.87; O -1.49 -1.15 -0.67; O -1.08 1.72 0.19; O 0.59 -0.25 -1.96; O 1.38 -1.96 -0.32; Si -0.46 1.82 1.68; Si -0.99 -0.75 -2.24; O 2.16 1.69 -0.32; Si 1.89 -1.26 -1.69; La 2.79 -0.06 1.08; O -1.68 -2.22 1.62; O -1.78 0.53 -2.70; Si -2.26 -2.40 0.11"}, "hops": [{"top_eV": 2.56, "neighbours_at_the_top_Å": "O 1.96, O 1.99, O 2.04, O 2.06, O 2.42", "next_site_eV": 1.01, "neighbours_there_Å": "O 2.01, O 2.02, O 2.11, O 2.18, O 2.42", "guest_moves_Å": 5.3, "film's_largest_move_Å": 1.0, "lesser_sites_passed": 2}, {"top_eV": 1.86, "neighbours_at_the_top_Å": "O 1.87, O 1.91, O 1.95", "next_site_eV": 1.41, "neighbours_there_Å": "O 1.92, O 1.98, O 2.01, O 2.02", "guest_moves_Å": 2.8, "film's_largest_move_Å": 1.6}, {"top_eV": 1.64, "neighbours_at_the_top_Å": "O 1.89, O 1.91, O 1.95", "next_site_eV": 1.4, "neighbours_there_Å": "O 1.96, O 1.97, O 2.01, O 2.02", "guest_moves_Å": 1.6, "film's_largest_move_Å": 0.7}, {"top_eV": 2.13, "neighbours_at_the_top_Å": "O 1.97, O 1.98, O 1.99, O 2.40", "next_site_eV": 1.84, "neighbours_there_Å": "O 1.98, O 1.99, O 2.02, O 2.03", "guest_moves_Å": 2.0, "film's_largest_move_Å": 1.3, "lesser_sites_passed": 1}, {"top_eV": 2.48, "neighbours_at_the_top_Å": "O 1.91, O 1.96, O 2.17, O 2.20, O 2.48", "next_site_eV": 1.91, "neighbours_there_Å": "O 1.96, O 1.96, O 1.98, O 1.99", "guest_moves_Å": 1.7, "film's_largest_move_Å": 1.2}, {"top_eV": 2.48, "neighbours_at_the_top_Å": "O 1.83, O 1.84, O 1.95, La 2.96", "next_site_eV": 1.62, "neighbours_there_Å": "O 1.89, O 1.90, O 1.94, O 1.99", "guest_moves_Å": 2.6, "film's_largest_move_Å": 0.6}], "film's_bonds_changed_at_the_end": {"broken": {"La–O": 5}, "made": {"La–O": 5}}, "lasting_change_in_the_film_eV": 0.04}}, "cell 2": {"search": "5 paths that a learned potential proposed, 139 pulls (3 of them drawing together atoms of the film that had lost a bond) and 4 bands met 100 sites and 31 converged saddles, in 7,959 force calls, of which the last 3,753 gained little or nothing.", "barrier_eV": {"r²SCAN": 2.72, "r²SCAN+rVV10": 2.72, "PBEsol": 2.51, "HSE06": 2.7, "DD-PBE0": 2.73}, "r²SCAN": {"lowest_site": {"film's_bonds_changed": {"broken": {"La–O": 8, "Si–O": 1}, "made": {"La–O": 5, "Si–O": 1}}, "neighbours_Å": "O 1.87, O 1.91, O 1.94, O 2.08", "guest's_Bader_charge_e": 1.32, "cell's_moment_μB": 0, "film's_strain_energy_eV": 2.79, "atoms_within_3.6_Å_of_the_guest_xyz": "O 0.31 -1.76 0.55; O -0.07 0.50 -1.84; O 0.73 1.00 1.50; O -1.92 0.46 0.64; O -0.53 2.86 -0.66; La -2.35 1.54 -1.51; La 1.72 2.25 -1.51; Si 0.80 -2.41 1.97; Si 2.20 1.56 1.83; Si -2.98 -0.67 1.25; La -1.27 1.47 2.77; O 3.02 1.53 0.44; O 0.41 -2.73 -2.11; O -2.82 -2.04 0.37"}, "highest_top": {"distance_from_the_lowest_site_Å": 6.7, "film's_bonds_changed_since_then": {"broken": {"La–O": 8, "Si–O": 1}, "made": {"La–O": 8, "Si–O": 1}}, "neighbours_Å": "O 1.92, O 1.97, O 2.43, O 2.45, O 2.47, La 3.15", "guest's_Bader_charge_e": 1.3, "cell's_moment_μB": 0, "lowest_empty_level": {"over_the_film's_valence_edge_eV": 3.83, "share_on_the_guest": 0.27}, "film's_strain_energy_eV": 2.63, "atoms_within_3.6_Å_of_the_guest_xyz": "O 0.82 0.19 1.72; O -1.43 -0.14 -1.35; Si 1.15 -1.46 1.50; O -0.36 -2.00 1.33; O 1.86 -1.59 0.03; O -1.72 1.75 0.26; O 1.92 1.43 -0.83; Si -1.80 1.51 -1.33; Si -0.71 -1.07 -2.53; O 0.54 -0.16 -2.92; La 0.43 3.10 0.38; O -0.15 -2.47 -1.99; O -0.68 2.47 -1.97; O -2.95 -0.82 1.35"}, "hops": [{"top_eV": 2.05, "neighbours_at_the_top_Å": "O 1.93, O 1.96, O 2.00, O 2.06", "next_site_eV": 1.35, "neighbours_there_Å": "O 1.83, O 1.89, O 1.94", "guest_moves_Å": 2.4, "film's_largest_move_Å": 1.6, "lesser_sites_passed": 3}, {"top_eV": 2.67, "neighbours_at_the_top_Å": "O 1.89, O 1.94, O 2.01, O 2.04", "next_site_eV": 1.5, "neighbours_there_Å": "O 1.92, O 1.94, O 1.97, O 1.98", "guest_moves_Å": 2.8, "film's_largest_move_Å": 1.8, "lesser_sites_passed": 1}, {"top_eV": 2.26, "neighbours_at_the_top_Å": "O 1.85, O 1.90, O 1.93, La 2.86", "next_site_eV": 0.86, "neighbours_there_Å": "O 1.93, O 1.97, O 2.01, O 2.13, O 2.15", "guest_moves_Å": 4.8, "film's_largest_move_Å": 0.7, "lesser_sites_passed": 2}, {"top_eV": 2.72, "neighbours_at_the_top_Å": "O 1.92, O 1.97, O 2.43, O 2.45, O 2.47, La 3.15", "next_site_eV": 1.2, "neighbours_there_Å": "O 1.88, O 2.01, O 2.10, O 2.23, O 2.29", "guest_moves_Å": 2.6, "film's_largest_move_Å": 1.2}, {"top_eV": 2.04, "neighbours_at_the_top_Å": "O 1.87, O 2.01, O 2.09, O 2.19, O 2.36", "next_site_eV": 1.15, "neighbours_there_Å": "O 1.94, O 1.95, O 2.00, O 2.02", "guest_moves_Å": 1.2, "film's_largest_move_Å": 2.4, "lesser_sites_passed": 3}, {"top_eV": 2.29, "neighbours_at_the_top_Å": "O 1.88, O 1.95, O 1.96, O 2.45", "next_site_eV": 2.29, "neighbours_there_Å": "O 1.88, O 1.95, O 1.97, O 2.29", "guest_moves_Å": 1.9, "film's_largest_move_Å": 1.8, "lesser_sites_passed": 1}], "film's_bonds_changed_at_the_end": {"broken": {"La–O": 15, "Si–O": 1}, "made": {"La–O": 12, "Si–O": 1}}, "lasting_change_in_the_film_eV": -0.3}}}, "run_times": ["further relaxations at one charge, in r²SCAN at the searches' cutoff, in our DFT code, 2 runs (111 atoms): 1,512 to 2,068 s each on 8 vCPUs (Intel Xeon).", "a stretch of the search for hops, in r²SCAN at the searches' cutoff, in our DFT code, 5 runs (111 atoms): 4,981 to 7,804 s each on 16 vCPUs (AMD EPYC, Intel Xeon).", "bands that could complete a lower chain, in r²SCAN at the searches' cutoff, in our DFT code (111 atoms): 23 s on one H100.", "relaxations of the film with the guest taken out, in r²SCAN at the searches' cutoff, in our DFT code, 3 runs (110 atoms): 308 to 516 s each on 4 vCPUs (AMD EPYC 9755, Intel Xeon).", "single points in r²SCAN, with the search for lower states, in our DFT code, 9 runs (110 to 111 atoms): 198 to 1,065 s each on 8 vCPUs (AMD EPYC 9755, Intel Xeon).", "a stretch of the search for hops, in r²SCAN at the searches' cutoff, in our DFT code (111 atoms): 1,029 s on one H100.", "single points in r²SCAN, then r²SCAN+rVV10, then PBEsol, with the search for lower states, in our DFT code, 6 runs (111 atoms): 118 to 332 s each on 8 vCPUs (AMD EPYC 9755, Intel Xeon).", "single points in HSE06, then DD-PBE0, with the search for lower states, in our DFT code, 6 runs (111 atoms): 16 to 24 s each on one H100.", "searches for saddles and their ends with a learned potential, and not DFT, 2 runs (111 atoms): 443 to 468 s each on one shared H100.", "saddles from proposed paths, in r²SCAN at the searches' cutoff, in our DFT code (111 atoms): 3,590 s on 8 vCPUs (AMD EPYC)."]}